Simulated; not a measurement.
{"formula": "MgSnO3", "space_group": "R3c", "property": "surface energy and band edges", "of": {"face": "(0 1 -1 2)", "terminations": ["O, with Mg at 0.34 Å beneath it as cut", "O, with Sn at 0.36 Å beneath it as cut"]}, "method": {"name": "r²SCAN on a slab", "program": "dft"}, "notes": ["The cut breaks 6.9 Mg–O (2.04 Å) and 6.9 Sn–O (2.03 Å) bonds per nm², for the two new faces together.", "The slab's two sides differ, so its energy and stress are their means, and any pair of numbers is in the order of the terminations.", "The slab is bare and stoichiometric. A learned potential (PET-OMat) chose its cut.", "The values leave out spin–orbit coupling.", "The remaining notes are on the crystal's structure and ground state.", "The gap in r²SCAN is typically 20 to 30% too narrow, by our tests."], "caution": "Some of these results are doubtful; see the notes after them.", "values": {"mean_surface_energy_J_per_m2": null, "ionisation_energy_eV": null, "electron_affinity_eV": null}, "structure": {"cell": {"a": 5.238, "c": 14.04}, "sites": [["Mg", "6a", 0, 0, 0], ["Sn", "6a", 0, 0, 0.2091], ["O", "18b", 0.0355, 0.3635, 0.2741]], "relaxed_in": "r²SCAN", "starting_structure": "a calculated one from the Alexandria database", "slab": {"atoms": 50, "thickness_A": 19.1, "surface_cell": {"a": 5.24, "b": 5.57, "gamma": 90.0}}}, "ground_state": {"method": "r²SCAN", "program": "dft", "energy_above_hull_meV_per_atom": 6, "magnetic_order": "none"}, "notes_on_the_results": {"notes": ["As cut, the slab has an electric field inside, from a polar cut or from charge that passes between its sides, and it wasn't relaxed. Another termination of this face needn't have one. Such a field tilts a slab's levels, and makes its energy depend on its thickness. So its figures are unreliable, and none is given as a value."], "on_the_method": {"known_error": "None applies, since it gives no value."}}, "run_times": {"this_property": ["The learned potential PET-OMat, first guess at the structure, which DFT may not use (10 atoms): 11 s on 4 vCPUs (AMD EPYC).", "The learned potential PET-OMat, screening and relaxations of candidate slabs, 5 runs (at most 128 atoms): from 52 s (1 face) to 6.6 min (13 faces) on 16 vCPUs, summing to 11 min.", "r²SCAN relaxation in a fixed cell, 2 runs (9 k-points, cell with vacuum): 26 s (40 atoms, 6 steps) and 30 s (60 atoms, 4 steps) on 16 vCPUs (AMD EPYC).", "r²SCAN single point, 16 runs: from 14 s (50 atoms, 16 k-points, cell with vacuum) to 3.1 min (60 atoms, 88 k-points, cell with vacuum) on 16 vCPUs (AMD EPYC), summing to 14 min.", "r²SCAN single point, 6 runs: from 9 s (10 atoms, 120 k-points) to 31 s (40 atoms, 6 k-points, cell with vacuum) on 4 vCPUs (AMD EPYC), summing to 86 s.", "r²SCAN single point with band energies (60 atoms, 12 k-points, bands at 29 k-points, cell with vacuum): 51 s on 16 vCPUs (AMD EPYC).", "r²SCAN single point with band energies (10 atoms, 4×4×4 k-mesh, bands at 1 k-point): 7 s on 4 vCPUs (AMD EPYC).", "HSE06 single point with band energies (10 atoms, 4×4×4 k-mesh, bands at 2 k-points): 14 s on 16 vCPUs (AMD EPYC).", "HSE06 single point (40 atoms, 6 k-points, cell with vacuum): 4.3 min on 16 vCPUs (AMD EPYC).", "Together these used 8.6 vCPU-hours.", "These runs were for 6 cuts of its faces together."]}}